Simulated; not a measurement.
{"title": "The residual resistivity of amorphous Ta60Al15N25", "composition, at.%": {"Ta": 60.0, "Al": 15.0, "N": 25.0}, "series": ["The residual resistivity of amorphous Ta–Al–N with Ta:Al about 4:1", "The residual resistivity of amorphous Ta–Al–N with about 25 at.% N"], "method": "The Kubo–Greenwood formula, summed by our own script on the levels and velocities of plane-wave PAW DFT in VASP 6.6.1, in r²SCAN, PBEsol and LDA, all on structures that PBEsol relaxed at 520 eV on 2×2×2 k-points. Each method has one self-consistent run on each cell, on 8 other inequivalent k-points, at 400 eV, with a Gaussian smearing of 0.1 eV and the PBE PAW datasets N, Al and Ta. The runs have no spin, and no moments were tried. A periodic cell conducts perfectly by itself, so each one's conductivity, as a mean over directions, was summed with an added scattering rate η of 0.1 to 0.5 eV (a Lorentzian's half width), and fitted to 1/(ρ + aη) + cη. The result is the cells' mean ρ, and the extrapolation is our own. The atoms are at rest, so it leaves out phonons, as well as grain boundaries, surfaces, spin–orbit coupling and localisation beyond the cell.", "structures found by": "Three glasses of 140 atoms in a cube were quenched on the learned potential PET-MAD-XS, which has no spin, with every mass set to 40 u. Each random packing was held at 4200 K for 4 ps, cooled to 1260 K at a fixed volume, in 20 ps, and then further at zero pressure. The learned potential PET-MAD relaxed its atoms, and PBEsol then relaxed those and its volume. That is a far faster quench than any real one, and a deposited film may be less dense, differently ordered, partly crystalline or of several phases.", "our tests": "We haven't tested the size of the glass's cell, or the speed of its quench.", "lab check": "This method missed its lab check on glasses. r²SCAN (or PBEsol, for one with moments) was off by a factor of 1.5 on average, where our limit for passing is 1.35, against the measured resistivities of 14 amorphous alloys of transition metals with Si, Al or N. It was too low for 12 of them, and sevenfold too low for the richest in Si. It also put two of Ti with Si in the wrong order, among three pairs that differ only in composition. All were of two elements, only one had N, and none had Cu, Ru, Rh, Ir, B, C, O or two transition metals.", "results": {"r²SCAN": {"the residual resistivity, in µΩ·cm": 216, "the same from each cell alone, µΩ·cm": [201, 222, 224], "the same from η of 0.2 to 0.6 eV, µΩ·cm": 213, "states at the Fermi level, per eV and atom": 0.43}, "PBEsol": {"the residual resistivity, in µΩ·cm": 201, "the same from each cell alone, µΩ·cm": [188, 208, 207], "the same from η of 0.2 to 0.6 eV, µΩ·cm": 199, "states at the Fermi level, per eV and atom": 0.48}, "LDA": {"the residual resistivity, in µΩ·cm": 198, "the same from each cell alone, µΩ·cm": [186, 205, 203], "the same from η of 0.2 to 0.6 eV, µΩ·cm": 196, "states at the Fermi level, per eV and atom": 0.49}}, "the methods' range, as % of their mean": 9, "each element's rough share of the states at the Fermi level within the atoms' spheres, in r²SCAN, %": {"Ta": 93, "Al": 2, "N": 5}, "the relaxed cells, in PBEsol": {"density, g/cm³": 13.2, "shortest and typical distance from an atom of the first element to the nearest of the second, Å": {"Al–Al": [2.47, 2.75], "Al–N": [1.82, 2.96], "Al–Ta": [2.54, 2.69], "N–N": [2.49, 2.82], "N–Ta": [1.97, 2.07], "Ta–Ta": [2.55, 2.78]}}, "the first cell": {"vectors, Å": [[12.68, 0.0, 0.0], [0.0, 12.68, 0.0], [0.0, 0.0, 12.68]], "atoms, Å": [["N", 0.17, 5.6, 12.11], ["N", 5.12, 11.66, 6.3], ["N", 3.29, 4.23, 9.01], ["N", 9.8, 0.91, 4.8], ["N", 6.92, 1.85, 3.21], ["N", 3.44, 6.52, 6.09], ["N", 6.65, 11.65, 10.81], ["N", 9.07, 8.77, 3.31], ["N", 6.05, 9.58, 0.95], ["N", 1.71, 0.76, 2.74], ["N", 11.83, 10.66, 1.3], ["N", 0.35, 8.6, 6.56], ["N", 7.43, 6.93, 5.61], ["N", 5.42, 12.37, 3.58], ["N", 8.13, 5.03, 1.92], ["N", 7.21, 4.01, 8.12], ["N", 9.92, 8.61, 9.0], ["N", 11.51, 0.76, 1.8], ["N", 4.58, 4.29, 5.22], ["N", 12.38, 2.79, 7.98], ["N", 12.13, 3.0, 4.91], ["N", 1.6, 7.69, 10.49], ["N", 7.28, 10.51, 3.61], ["N", 9.7, 5.93, 3.94], ["N", 2.4, 8.31, 1.55], ["N", 9.41, 11.42, 9.83], ["N", 11.94, 6.63, 8.21], ["N", 7.62, 6.26, 11.21], ["N", 5.34, 8.53, 9.13], ["N", 12.65, 7.96, 1.17], ["N", 9.87, 3.56, 9.57], ["N", 1.3, 3.82, 1.68], ["N", 10.77, 4.29, 0.59], ["N", 7.05, 9.59, 7.15], ["N", 2.02, 1.71, 6.49], ["Al", 9.68, 8.3, 0.01], ["Al", 2.72, 10.56, 8.7], ["Al", 12.49, 12.1, 9.92], ["Al", 2.84, 5.3, 1.99], ["Al", 10.05, 7.12, 7.87], ["Al", 3.24, 11.6, 1.24], ["Al", 0.35, 1.97, 11.48], ["Al", 1.03, 12.24, 12.31], ["Al", 11.37, 10.38, 12.07], ["Al", 1.45, 11.28, 5.18], ["Al", 6.34, 9.65, 10.36], ["Al", 5.73, 1.12, 4.74], ["Al", 8.05, 0.36, 0.43], ["Al", 3.31, 11.11, 11.38], ["Al", 11.41, 9.58, 9.4], ["Al", 11.49, 6.55, 3.71], ["Al", 4.32, 7.7, 3.4], ["Al", 6.07, 1.7, 11.95], ["Al", 9.58, 10.51, 4.07], ["Al", 2.97, 5.81, 10.21], ["Al", 10.31, 10.05, 6.53], ["Ta", 4.67, 3.55, 0.79], ["Ta", 6.98, 8.33, 4.08], ["Ta", 11.11, 8.94, 2.27], ["Ta", 11.5, 12.15, 5.27], ["Ta", 0.57, 0.85, 7.64], ["Ta", 7.84, 0.16, 9.57], ["Ta", 5.3, 4.95, 8.53], ["Ta", 1.16, 7.36, 2.94], ["Ta", 8.86, 7.04, 2.19], ["Ta", 7.56, 3.05, 1.52], ["Ta", 8.62, 7.94, 10.31], ["Ta", 3.99, 7.76, 7.69], ["Ta", 8.72, 12.65, 6.26], ["Ta", 11.21, 4.56, 8.21], ["Ta", 6.46, 4.47, 11.66], ["Ta", 3.27, 1.18, 12.4], ["Ta", 3.5, 2.56, 5.33], ["Ta", 6.13, 3.4, 6.39], ["Ta", 11.52, 6.24, 0.93], ["Ta", 11.34, 4.2, 11.28], ["Ta", 3.28, 12.52, 6.79], ["Ta", 5.45, 0.84, 1.8], ["Ta", 1.21, 3.55, 9.4], ["Ta", 3.98, 3.14, 10.73], ["Ta", 7.84, 12.55, 3.29], ["Ta", 2.21, 0.53, 9.86], ["Ta", 6.86, 7.63, 7.7], ["Ta", 6.36, 2.54, 9.37], ["Ta", 10.06, 4.32, 2.48], ["Ta", 0.54, 1.92, 1.49], ["Ta", 8.35, 5.11, 9.54], ["Ta", 9.43, 7.68, 5.14], ["Ta", 8.49, 10.13, 8.44], ["Ta", 5.3, 10.33, 7.99], ["Ta", 8.92, 5.38, 12.61], ["Ta", 3.31, 12.55, 3.73], ["Ta", 10.34, 2.19, 0.56], ["Ta", 0.99, 9.78, 0.88], ["Ta", 8.3, 2.57, 4.79], ["Ta", 5.34, 10.48, 2.78], ["Ta", 10.97, 1.98, 6.41], ["Ta", 4.04, 9.96, 5.5], ["Ta", 6.89, 7.83, 0.02], ["Ta", 10.22, 11.9, 1.54], ["Ta", 10.99, 1.86, 3.49], ["Ta", 0.93, 1.36, 4.64], ["Ta", 0.3, 11.91, 2.7], ["Ta", 2.91, 2.53, 2.63], ["Ta", 4.98, 12.66, 9.84], ["Ta", 6.85, 10.82, 5.6], ["Ta", 6.09, 5.82, 1.94], ["Ta", 0.28, 10.61, 7.47], ["Ta", 2.55, 9.83, 3.17], ["Ta", 0.21, 6.06, 10.02], ["Ta", 1.51, 7.23, 12.51], ["Ta", 1.03, 9.77, 10.79], ["Ta", 5.42, 6.16, 5.54], ["Ta", 6.05, 0.58, 7.33], ["Ta", 8.71, 2.45, 7.93], ["Ta", 4.08, 8.97, 0.55], ["Ta", 0.31, 4.29, 3.43], ["Ta", 5.52, 3.56, 3.5], ["Ta", 2.39, 5.47, 7.56], ["Ta", 12.58, 6.47, 6.23], ["Ta", 10.58, 4.55, 5.34], ["Ta", 3.56, 2.35, 8.04], ["Ta", 10.54, 12.18, 8.2], ["Ta", 10.17, 0.06, 11.27], ["Ta", 1.77, 4.22, 12.36], ["Ta", 3.56, 8.51, 10.46], ["Ta", 2.14, 8.06, 5.55], ["Ta", 7.75, 5.24, 4.15], ["Ta", 8.03, 9.86, 1.76], ["Ta", 8.2, 5.31, 6.81], ["Ta", 5.84, 6.85, 10.24], ["Ta", 5.74, 11.41, 12.62], ["Ta", 8.48, 10.62, 11.57], ["Ta", 8.69, 2.61, 11.08], ["Ta", 2.69, 5.27, 4.67], ["Ta", 0.87, 3.61, 6.37], ["Ta", 1.15, 8.0, 8.4], ["Ta", 4.26, 6.15, 12.5], ["Ta", 12.26, 9.22, 4.78], ["Ta", 11.18, 1.9, 9.49]]}, "run_times": ["melting and quenching, on the learned potential PET-MAD-XS, 3 runs (140 atoms): 960 to 1,454 s each on 4 vCPUs (AMD EPYC).", "relaxations with the learned potential PET-MAD, and not DFT, 3 runs (140 atoms): 29 to 35 s each on 4 vCPUs (AMD EPYC).", "PBEsol relaxation, in VASP, 4 runs (140 atoms): 317 to 2,420 s each on 32 vCPUs (AMD EPYC).", "r²SCAN single point with optical matrix elements, in VASP, 3 runs (140 atoms): 906 to 999 s each on 32 vCPUs (AMD EPYC, Intel Xeon).", "PBEsol single point with optical matrix elements, in VASP, 3 runs (140 atoms): 517 to 587 s each on 32 vCPUs (AMD EPYC, Intel Xeon).", "LDA single point with optical matrix elements, in VASP, 3 runs (140 atoms): 438 to 726 s each on 32 vCPUs (AMD EPYC, Intel Xeon)."]}